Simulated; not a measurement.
{"formula": "Mg3ZnS4", "space_group": "P-43m", "property": "Seebeck coefficient against doping and temperature", "of": {"carriers": "electrons"}, "method": {"name": "Boltzmann equation at a constant relaxation time, on r²SCAN's bands with spin–orbit coupling", "program": "The DFT code and BoltzTraP2 26.3.1"}, "notes": ["BoltzTraP2 interpolated the bands from 83 k-points that symmetry leaves distinct, and misses further points near the edges by about 3 meV.", "Each mass is that of one parabolic band with as many electrons and the same conductivity or Seebeck coefficient.", "While one sign of carrier conducts, the coefficient depends on how the relaxation time changes with energy, and not on its length. The second set of values has scattering in proportion to the density of states, which in doped crystals missed measurements by more, nearly always falling short, and sometimes had the wrong sign.", "Doping only moves the Fermi level in the static crystal's bands, which is crude at 10²¹ per cm³. Phonon drag and polarons are left out, and whether the crystal can be so doped or so heated isn't calculated.", "The remaining notes are on the crystal's structure and ground state.", "The gap in r²SCAN is typically 20 to 30% too narrow, by our tests."], "caution": "Some of these results are doubtful; see the notes after them.", "values": {"net_doping_per_cm3": [1e+18, 1e+19, 1e+20, 1e+21], "seebeck_coefficient_microvolt_per_K": {"300 K": [-324, -144, -39, null], "600 K": [-414, -224, -78, null], "900 K": [-472, -278, -118, null]}, "seebeck_coefficient_with_scattering_by_density_of_states_microvolt_per_K": {"300 K": [-273, -104, -18, null], "600 K": [-362, -174, -38, null], "900 K": [-412, -220, -58, null]}, "conductivity_over_relaxation_time_1e18_per_ohm_m_s": {"300 K": [0.1, 1.0, 8.5, null], "600 K": [0.097, 0.95, 8.3, null], "900 K": [0.091, 0.9, 8.0, null]}, "fermi_level_above_the_conduction_band_bottom_eV": {"300 K": [-0.03, 0.05, 0.27, null], "600 K": [-0.12, 0.02, 0.25, null], "900 K": [-0.23, -0.04, 0.23, null]}, "conductivity_mass_in_electron_masses": {"300 K": [0.28, 0.28, 0.33, null], "600 K": [0.29, 0.3, 0.34, null], "900 K": [0.31, 0.31, 0.35, null]}, "seebeck_mass_in_electron_masses": {"300 K": [0.27, 0.27, 0.28, null], "600 K": [0.27, 0.27, 0.29, null], "900 K": [0.28, 0.28, 0.32, null]}, "highest_power_factor_over_relaxation_time_1e10_W_per_m_K2_s": {"300 K": 2.1, "600 K": 7.1, "900 K": 20}, "doping_at_that_power_factor_per_cm3": {"300 K": 1e+19, "600 K": 3e+20, "900 K": 4e+20}, "seebeck_coefficient_at_that_power_factor_microvolt_per_K": {"300 K": -136, "600 K": -57, "900 K": -92}, "with_a_coefficient_of_at_least_100_microvolt_per_K": {"highest_power_factor_over_relaxation_time_1e10_W_per_m_K2_s": {"600 K": 5.7, "900 K": 12}, "doping_at_that_power_factor_per_cm3": {"600 K": 3e+19, "900 K": 2e+20}, "seebeck_coefficient_at_that_power_factor_microvolt_per_K": {"600 K": -135, "900 K": -100}}, "gap_of_these_bands_eV": 3.55}, "structure": {"cell": {"a": 5.594}, "sites": [["Mg", "3c", 0, 0.5, 0.5], ["Zn", "1a", 0, 0, 0], ["S", "4e", 0.2437, 0.2437, 0.2437]], "relaxed_in": "r²SCAN", "starting_structure": "a calculated one from the Alexandria database"}, "ground_state": {"method": "r²SCAN", "program": "dft", "energy_above_hull_meV_per_atom": 35, "magnetic_order": "none"}, "notes_on_the_results": {"notes": ["The bands have a gap of 3.55 eV, against a gap of 3.58 eV without spin–orbit coupling.", "Within 0.3 eV of their bottom, the conduction bands have minima at Γ (one valley).", "A null Seebeck coefficient at one doping is where the Fermi level would lie over 0.5 eV beyond the gap, which wasn't calculated.", "The highest power factor is sought among the dopings of 10¹⁷ to 10²¹ per cm³ that give the coefficient the carriers' own sign, and leave the Fermi level within 0.5 eV of the gap. At 600 and 900 K it is still rising at one of those limits. At 600 and 900 K its coefficient is under 100 μV/K in size, so the carriers' own conduction of heat would leave a poor thermoelectric."], "on_the_method": {"known_error": "In our only tests with gaps over 1 eV in r²SCAN, on three oxides and TiCoSb, whose gaps reach 2.2 eV, it fell short of all 14 measured coefficients, typically by a third."}}, "run_times": {"this_property": ["r²SCAN+SOC single point with band energies (8 atoms, 54 k-points, bands at 19 k-points): 17 s on 4 vCPUs (AMD EPYC).", "r²SCAN+SOC single point with band energies, 2 runs (8 atoms, 54 k-points): 10 s (bands at 33 k-points) and 14 s (bands at 59 k-points) on 16 vCPUs (AMD EPYC).", "BoltzTraP2, band interpolation and Boltzmann transport (8 atoms, 24 bands, 83 irreducible k-points): 9 s on 4 vCPUs (AMD EPYC).", "BoltzTraP2, band interpolation and search for valleys (8 atoms, 24 bands, 83 irreducible k-points): 3 s on 4 vCPUs (AMD EPYC).", "Together these used 8.3 vCPU-minutes."]}}